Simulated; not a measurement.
{"formula": "Na4YbGe2Se6", "space_group": "C2", "property": "electric field gradients and quadrupole couplings", "method": {"name": "r²SCAN", "program": "dft", "known_error": "In our tests on 74 crystals, 83 quadrupole couplings of various elements lay typically 10% from the measured ones, and within 25% four times in five, though small ones can be far off."}, "notes": ["The gradients are for atoms at rest. Vzz is the tensor's principal value of largest size. A coupling is the size of eQVzz/h, for the isotope's tabulated quadrupole moment Q (Stone, IAEA, INDC(NDS)-0833, 2021). A site's number counts its element's sites in the structure's order.", "Spin–orbit coupling is left out, which can move the gradients at and beside Yb. In our tests it moved some heavy elements' by next to nothing, and Bi's in Bi₂Se₃ by over half.", "The remaining notes are on the crystal's structure and ground state.", "r²SCAN binds trivalent Yb too weakly, by about 0.6 eV for each Yb atom beyond its usual error, and divalent YbCl₂ by 0.4, in our tests against measurement.", "r²SCAN puts ytterbium's filled 4f states too high, so the real gap may be much wider than r²SCAN's.", "The ground state's two gaps alone don't show whether spin–orbit coupling has inverted the bands.", "With spin–orbit coupling a gap in r²SCAN is usually too narrow, unless the bands are inverted, so it needn't be nearer the real one than the gap without."], "values": {"sites": {"Na1": {"Vzz_1e21_V_per_m2": -0.13, "asymmetry": 0.76, "Vzz_axis": "at 44° to its shortest bond (to Se)", "isotope": "23Na", "quadrupole_coupling_size_MHz": 0.327, "highest_NQR_line_MHz": 0.179}, "Na2": {"Vzz_1e21_V_per_m2": 0.63, "asymmetry": 0.14, "Vzz_axis": "towards a neighbouring Se", "isotope": "23Na", "quadrupole_coupling_size_MHz": 1.59, "highest_NQR_line_MHz": 0.797}, "Na3": {"Vzz_1e21_V_per_m2": -0.7, "asymmetry": 0.03, "Vzz_axis": "towards a neighbouring Se", "isotope": "23Na", "quadrupole_coupling_size_MHz": 1.77, "highest_NQR_line_MHz": 0.887}, "Na4": {"Vzz_1e21_V_per_m2": -0.116, "asymmetry": 0.03, "Vzz_axis": "at 52° to its shortest bond (to Se)", "isotope": "23Na", "quadrupole_coupling_size_MHz": 0.292, "highest_NQR_line_MHz": 0.146}, "Yb": {"Vzz_1e21_V_per_m2": null}, "Ge": {"Vzz_1e21_V_per_m2": -6.46, "asymmetry": 0.09, "isotope": "73Ge", "quadrupole_coupling_size_MHz": 30.6, "highest_NQR_line_MHz": 5.1}, "Se1": {"Vzz_1e21_V_per_m2": 31.6, "asymmetry": 0.15}, "Se2": {"Vzz_1e21_V_per_m2": 32.3, "asymmetry": 0.13}, "Se3": {"Vzz_1e21_V_per_m2": 32.1, "asymmetry": 0.12}}}, "structure": {"cell": {"a": 7.054, "b": 12.195, "c": 7.922, "beta": 107.17}, "sites": [["Na", "2a", 0, 0, 0], ["Na", "2a", 0, 0.3207, 0], ["Na", "2a", 0, 0.6531, 0], ["Na", "2b", 0, 0.1586, 0.5], ["Yb", "2b", 0, 0.4906, 0.5], ["Ge", "4c", 0.052, 0.8253, 0.6589], ["Se", "4c", 0.2325, 0.6597, 0.7451], ["Se", "4c", 0.2407, 0.8323, 0.2523], ["Se", "4c", 0.2462, 0.4832, 0.2547]], "relaxed_in": "r²SCAN", "starting_structure": "a guess, made by putting other elements into another crystal's structure, and relaxing or resizing it with learned potentials"}, "ground_state": {"method": "r²SCAN", "program": "dft", "energy_above_hull_meV_per_atom": 13, "magnetic_order": "none"}, "notes_on_the_results": {"notes": ["In 10²¹ V/m², Vzz comes out as −4.48 (asymmetry 0.14) at Yb. That isn't given as a value, since the f shell may be partly filled, and this calculation can't be relied on for which of its orbitals are filled."]}, "run_times": {"this_property": ["r²SCAN single point with electric field gradients (13 atoms, 135 k-points): 52 s on 4 vCPUs (AMD EPYC)."]}}